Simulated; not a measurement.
{"formula": "YAu2", "space_group": "I4/mmm", "property": "phonon-limited electrical resistivity", "method": {"name": "Harmonic phonons and their coupling to the electrons by linear response in r²SCAN, without spin–orbit coupling, and then the Boltzmann equation, whose result our own script scales to the converged plasma energy", "program": "dft", "known_error": "In our tests it gave 0.35 to 1.6 times the measured resistivities of 37 compounds, and typically 0.85 times."}, "notes": ["The mesh of phonons stands for a supercell 11 Å wide. The electrons' smearing of 0.4 eV, with which the phonons were calculated, can hide a weak charge-density wave. For the sums over the Fermi surface, the phonons and their coupling were interpolated onto a much denser mesh.", "The resistivity that is given without an axis is the inverse of the conductivity's mean over directions, the mean free path is a mean too, and the plasma energy a root mean square.", "Spin–orbit coupling is left out, which may matter with Au.", "In our tests on 20 superconductors, λ in r²SCAN was typically 1.5 times the value inferred from experiment."], "caution": "Some of these results are doubtful; see the notes after them.", "values": {"resistivity_300K_microohm_cm": 11, "resistivity_by_axis_300K_microohm_cm": {"a": 12, "c": 9.1}, "resistivity_rise_300K_percent_per_K": 0.35, "resistivity_77K_microohm_cm": 2.3, "resistivity_of_8nm_wire_along_best_of_three_axes_300K_microohm_cm": 23, "current_weighted_mean_free_path_300K_nm": 15, "drude_lifetime_300K_fs": 18, "electronic_thermal_conductivity_by_wiedemann_franz_300K_W_per_m_K": 67, "plasma_energy_eV": 4.9, "plasma_energy_by_axis_eV": {"a": 4.8, "c": 5.1}, "root_mean_square_fermi_speed_1e6_m_per_s": 0.75, "states_of_both_spins_at_fermi_level_per_eV_per_atom": 0.34, "electron_phonon_coupling_lambda": 0.22, "transport_electron_phonon_coupling": 0.23, "phonon_energy_below_which_half_of_the_transport_coupling_lies_meV": 8.5, "phonon_energy_below_which_half_of_the_resistivity_at_77K_lies_meV": 8.2}, "structure": {"cell": {"a": 3.727, "c": 9.014}, "sites": [["Y", "2a", 0, 0, 0], ["Au", "4e", 0, 0, 0.3347]], "relaxed_in": "r²SCAN", "starting_structure": "a calculated one from the Materials Project"}, "ground_state": {"method": "r²SCAN", "program": "dft", "energy_above_hull_meV_per_atom": 0, "magnetic_order": "none"}, "notes_on_the_results": {"notes": ["In μΩ cm, the resistivity is 1207 times the transport coupling, λ_tr, over the square of the plasma energy in eV, times 0.98 for how fully 300 K excites the phonons, and times 0.97 for the rest: the current favours the states that scatter least, and the bands change within kT of the Fermi level. The rise with temperature and the value at 77 K are by Ziman's formula, which at 77 K lay 10 to 80% above the full Boltzmann equation in our tests.", "The wire is a square one along c, the best of three directions at right angles, whose walls scatter every electron diffusely. Wires in other directions may differ: in our two tests on cubic metals, they gave up to 7% more in NiAl, and about twice as much in ReO₃.", "The mean free path isn't scaled to the converged plasma energy, and its convergence with the mesh for the Fermi surface wasn't checked. With an eighth of the points on the mesh for the Fermi surface, the resistivity comes out 2% higher, and changes by up to 3% along single directions, and the wire's differs by 8%. The full mesh's density of states is within 3% of the converged one. The phonons' own mesh wasn't refined. The phonons were calculated directly at none of the wavevectors that would double the primitive cell, so an instability there could be missed."]}, "run_times": {"this_property": ["r²SCAN single point (3 atoms, 147 k-points): 6 s on 4 vCPUs (Intel Xeon).", "r²SCAN relaxation (3 atoms, 576 k-points, 4 steps): 9 s on 4 vCPUs (AMD EPYC).", "r²SCAN relaxation (3 atoms, 3,888 k-points, 4 steps): 10 s on 16 vCPUs (AMD EPYC).", "r²SCAN DFPT electron–phonon coupling with its ground state, Boltzmann resistivity and Eliashberg equations (3 atoms, 9×9×9 k-mesh, 3×3×3 q-mesh, 22×22×22 fine k- and q-mesh): 15 min on 16 vCPUs (AMD EPYC).", "Together these used 4.0 vCPU-hours."]}}